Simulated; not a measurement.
{"formula": "Ti4CoNi3", "space_group": "Pmma", "property": "relaxed structure and formation energy", "method": {"name": "r²SCAN", "program": "dft", "known_error": "On magnetic metals in our tests, it missed measured formation enthalpies by 0.08 eV per atom and volumes by 2% on average. Its competing phases and elements may have used any of our builds. Put on one zero, their energies agreed within 0.13 meV per atom in nine of ten, but about one magnetic run in fifty ended in another state."}, "notes": ["A learned potential took the relaxation's first steps, and DFT finished it. No distortion of lower symmetry was looked for, except any that an order of spins or orbitals brings, so the crystal may be unstable against one.", "The hull is built from a list of measured and predicted phases of these elements, in the same method. Most of those were relaxed by a learned potential and then loosely by DFT, which in a few left the potential's cell as it was.", "In our tests the cohesive energies of 22 transition metals missed by 0.4 eV per atom on average, and a compound carries its elements' errors in proportion.", "The states at the Fermi level are averaged over about 0.1 eV.", "A label such as Ti1 counts that element's sites, in the structure's order.", "The formation energy is relative to ω-Ti (lower in r²SCAN than its usual form), ferromagnetic fcc Co (lower in r²SCAN than its usual form) and ferromagnetic fcc Ni.", "Our list of phases has no other structure of this formula, so none was compared.", "r²SCAN puts the magnetic metals Cr, Fe and Co too low in energy beside many of their compounds, so one that has been made can seem unstable, most of all where that element is among its competing phases. In our tests, the formation energies of CoSb, Co₂P, Zr₂Co, HfCo₂, FeGe, FeSi and Cr₃Si lay about 0.1 to 0.2 eV per atom above measured ones, but those of Pt's alloys with Cr or Fe (CrPt₃, FePt, FePt₃ and Fe₃Pt) lay about as far below.", "r²SCAN can give a metal moments that are too large, or that the real one lacks, and can choose the wrong order."], "values": {"formation_energy_eV_per_atom": -0.343, "energy_above_hull_meV_per_atom": 59, "cohesive_energy_eV_per_atom": 5.02, "band_gap_eV": 0.0, "states_at_fermi_level_per_eV_per_atom": 0.92, "unenhanced_sommerfeld_coefficient_mJ_per_K2_per_mol_of_atoms": 2.16, "density_g_per_cm3": 6.61, "volume_Å3_per_atom": 13.39, "magnetic_order": "ferrimagnetic", "kind_of_order_is_decided_in_this_method": true, "net_moment_μB_per_formula_unit": 1.26, "dimensions_of_bonding": 3, "is_polar": false, "nearest_neighbours_Å": {"Ti–Ni": 2.52, "Ti–Co": 2.58}, "neighbours": {"Ti1": "6 Ni (2 at 2.58, 2 at 2.59 and 2 at 2.61 Å), 2 Co at 2.60 Å and 6 Ti at 2.93 to 3.10 Å", "Ti2": "6 Ni at 2.52 to 2.70 Å, 2 Co at 2.58 Å and 6 Ti at 2.92 to 3.10 Å", "Co": "8 Ti (4 at 2.58 and 4 at 2.60 Å) and 4 Ni (2 at 2.88 and 2 at 2.94 Å)", "Ni1": "8 Ti (4 at 2.59 and 4 at 2.61 Å), 2 Ni at 2.86 Å and 2 Co at 2.94 Å", "Ni2": "8 Ti (2 at 2.53, 4 at 2.58 and 2 at 2.66 Å), 2 Co at 2.88 Å and 2 Ni at 2.95 Å", "Ni3": "8 Ti (2 at 2.52, 4 at 2.59 and 2 at 2.70 Å) and 4 Ni (2 at 2.86 and 2 at 2.95 Å)"}, "lowest_mixture_of_other_formulas": [{"formula": "TiNi", "space_group": "Cmcm", "share_of_atoms": 0.75, "formation_energy_eV_per_atom": -0.4, "structure_is_from": "the Materials Project"}, {"formula": "TiCo", "space_group": "Pm-3m", "share_of_atoms": 0.25, "formation_energy_eV_per_atom": -0.408, "structure_is_from": "the Materials Project"}], "energy_above_that_mixture_meV_per_atom": 59}, "structure": {"cell": {"a": 8.475, "b": 5.89, "c": 4.291}, "sites": [["Ti", "4g", 0, 0.2488, 0], ["Ti", "4k", 0.25, 0.2482, 0.4733], ["Co", "2c", 0, 0, 0.5], ["Ni", "2d", 0, 0.5, 0.5], ["Ni", "2e", 0.25, 0, 0.9554], ["Ni", "2f", 0.25, 0.5, 0.948]], "relaxed_in": "r²SCAN", "before_relaxation": {"source": "a calculated one from the Alexandria database", "space_group": "Pmma", "cell": {"a": 8.481, "b": 5.728, "c": 4.438}, "sites": [["Ti", "4g", 0, 0.2476, 0], ["Ti", "4k", 0.25, 0.2472, 0.4502], ["Co", "2c", 0, 0, 0.5], ["Ni", "2d", 0, 0.5, 0.5], ["Ni", "2e", 0.25, 0, 0.9159], ["Ni", "2f", 0.25, 0.5, 0.9197]]}}, "run_times": {"relaxation_and_ground_state": ["The learned potential PET-OMat, first guess at the structure, which DFT may not use (16 atoms): 13 s on 4 vCPUs (AMD EPYC).", "r²SCAN single point, 2 runs (16 atoms, spin-polarised): 75 s (48 k-points) and 2.0 min (210 k-points, light settings) on 16 vCPUs.", "r²SCAN relaxation, 7 runs (spin-polarised): from 23 s (16 atoms, 180 k-points, 2 steps) to 8.0 min (32 atoms, 108 k-points, 9 steps) on 16 vCPUs, summing to 21 min.", "r²SCAN single point (16 atoms, 210 k-points, light settings): 38 s on 4 vCPUs (Intel Xeon).", "r²SCAN single point, 23 runs (spin-polarised): from 10 s (16 atoms, 240 k-points, light settings) to 6.6 min (64 atoms, 120 k-points) on 16 vCPUs, summing to 38 min.", "r²SCAN single point with band energies (16 atoms, 480 k-points, bands at 204 k-points, spin-polarised): 2.1 min on 16 vCPUs (Intel Xeon).", "Together these used 17 vCPU-hours."]}}